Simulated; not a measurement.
{"material": "A free film of monoclinic (P2₁/c) ZrO2 with (001) faces, 5 layers of cations thick, at its crystal's own lattice, bare", "series": ["A free film of monoclinic (P2₁/c) ZrO2 with (001) faces, at its crystal's own lattice, bare. What changes is the thickness.", "A free film of a compound in the phase monoclinic (P2₁/c) with (001) faces, 5 layers of cations thick, at its crystal's own lattice, bare. What changes is the compound.", "A free film of ZrO2 with faces that come from the fluorite cube's {100}, 5 layers of cations thick, at its crystal's own lattice, bare. What changes is the phase and its face."], "method": "Plane-wave PAW DFT in VASP 6.6.1, with static nuclei and a 600 eV cutoff, on a neutral periodic film of Zr10O20 with 14 Å of vacuum and a dipole correction. It was cut from the crystal's r²SCAN+rVV10 structure (indexed on a cell of 5.130, 5.234 and 5.291 Å at 90.0°, 99.1° and 90.0°), with a face of 5.130 × 5.234 Å at 90.0°. Energies are on a 2×2 k-mesh that is shifted off Γ. Levels are on a 2×2 one with Γ, which can miss a band's edge, and so are HSE06's energies, as differences from r²SCAN+rVV10's. One-shot HSE06 is HSE06's energy and levels on r²SCAN+rVV10's orbitals, without self-consistency. There is no vibrational energy, substrate or electrode. The learned potential PET-MAD, with an electrostatic term of ours, relaxed 162 arrangements of a face on 1 cut between the layers of cations, with the inside held, and then 10 whole films. It also relaxed 3 starts made from the forms that like films take at another thickness or strain, in a smaller cell or in a like compound. With steps from PET-MAD, r²SCAN+rVV10 relaxed 1 structure. No larger cell was searched, and no other phase unless this film or a like one fell into it. Every atom was free, with no symmetry. The other functionals' values are single points on that structure and on its crystal's. By our own marks, a film keeps its phase if at most a twentieth of its middle layers' bonds break, as few are new, and as vectors they lie within 0.42 Å of the crystal's on average. A bond that moves by over 1.2 Å counts as broken.", "known_errors": ["r²SCAN+rVV10's bare surface energies, as means over Wulff shapes, against 17 measured on oxides, nearly all by calorimetry on powders: 28% off on average (our mark is 25%), and 7 are too large in size; the changes between them are 79% off (mark 50%), and 37 of 49 go the right way. This missed our marks. The measurements disagree too: monoclinic ZrO2 has 3.45 J/m² by its heat of solution (Radha et al., 2009), and 1.93 by that of adsorbing water (Drazin and Castro, 2015).", "r²SCAN+rVV10's shifts of the outer atoms, against 18 from diffraction on TiO2, Al2O3, MgO and ZnO: 64% off on average (our mark is 40%), and 12 are too large in size; 16 of 18 have the right sign. This missed our marks.", "The crystals' ionisation energies in HSE06, one-shot or self-consistent, against 9 from photoemission on oxides and GaN: 7% off on average (our mark is 10%), and 3 are too large in size; the changes between them are 71% off (mark 50%), and 24 of 27 go the right way. This missed our marks.", "A search with twice the effort, from another seed, found a lower form, by over 0.02 J/m², in 0 of 40 bare films that keep their phase. The largest gain was 0.00 J/m², or 0% of their mean surface energy.", "The records give the forms so found, but a film with no such start may have missed as much.", "In PBEsol, Quantum ESPRESSO's energies for each area differ from VASP's by 1.1% on average, in 82 of our bare films.", "On average over the 319 of our bare ZrO2 films that had both, one-shot HSE06 differs from self-consistent HSE06 by 0.2% in the energy for each area, +0.05 eV (+0.6%) in the ionisation energy and +0.12 eV (+2.4%) in the gap."], "thickness_at_the_crystal's_density_nm": 1.31, "r²SCAN+rVV10_phase": "Of the 28 bonds that its middle has as cut, it has broken 0, and it has made 0 new. As vectors they lie 0.19 Å from the crystal's. The coordination there is 6.4. So it keeps its phase.", "energies": {"about": "The film's energy over that of its crystal, for the area of its two faces, so it's their mean.", "surface_energy_J_per_m2": {"r²SCAN+rVV10": 1.815, "r²SCAN": 1.572, "PBEsol": 1.541, "LDA": 1.832, "one-shot HSE06": 1.47, "HSE06": 1.471, "spread_as_percent_of_the_main_value": 20}, "the_compound's_usual_phase": "monoclinic (P2₁/c)", "the_film's_energy_over_that_phase's_crystal_meV_per_cation": {"r²SCAN+rVV10": 608.3, "r²SCAN": 526.9, "PBEsol": 516.3, "LDA": 614.0, "one-shot HSE06": 492.6, "HSE06": 492.9}}, "r²SCAN+rVV10_stress": {"about": "The film's stress beyond its crystal's, as the mean of its two faces. It's positive where a face would shrink, and x is along the cell's first axis.", "surface_stress_N_per_m": {"xx": 2.79, "yy": 4.25, "xy": 0.02}}, "levels_eV": {"the_top's_vacuum_over_the_bottom's": {"r²SCAN+rVV10": -0.02, "r²SCAN": -0.02, "PBEsol": -0.02, "LDA": -0.02, "HSE06": -0.01}, "about_the_edges": "Against the vacuum beside each face. The film's own edges are its last filled and first empty levels, wherever in the film they lie. The crystal's edges are those of the bulk, placed by the mean potential at the middle layers' cations, so they leave out surface states and confinement.", "the_film's_own_edges": {"r²SCAN+rVV10": {"top": {"ionisation_energy": 7.32, "electron_affinity": 3.36}, "bottom": {"ionisation_energy": 7.33, "electron_affinity": 3.38}, "gap": 3.95}, "one-shot HSE06": {"top": {"ionisation_energy": 8.08, "electron_affinity": 2.93}, "bottom": {"ionisation_energy": 8.09, "electron_affinity": 2.94}, "gap": 5.15}, "HSE06": {"top": {"ionisation_energy": 8.02, "electron_affinity": 2.99}, "bottom": {"ionisation_energy": 8.04, "electron_affinity": 3.01}, "gap": 5.03}}, "the_crystal's_edges": {"r²SCAN+rVV10": {"top": {"ionisation_energy": 7.61, "electron_affinity": 3.47}, "bottom": {"ionisation_energy": 7.62, "electron_affinity": 3.48}, "gap": 4.14}, "one-shot HSE06": {"top": {"ionisation_energy": 8.34, "electron_affinity": 3.03}, "bottom": {"ionisation_energy": 8.36, "electron_affinity": 3.04}, "gap": 5.31}, "HSE06": {"top": {"ionisation_energy": 8.32, "electron_affinity": 3.1}, "bottom": {"ionisation_energy": 8.34, "electron_affinity": 3.11}, "gap": 5.22}}}, "r²SCAN+rVV10_structure": {"about": "Coordinations are Hoppe's effective ones, with their weighted bond lengths. An anion's charge is Bader's, with its hydrogens'. A face's anions are those down to 1.2 Å under its outer layer of cations.", "space_group_within_0.05_A": "P2_1", "its_cut_leaves_two_like_faces": true, "the_crystal": {"coordination": 6.7, "bond_A": 2.143, "bader_charge_e": 2.67, "anions": ["4 O on 3 cations at 2.10 Å, -1.31 e", "4 O on 4 cations at 2.21 Å, -1.36 e"]}, "layers_of_cations_from_the_top": {"coordination": [4.8, 6.2, 6.4, 6.2, 4.8], "bond_A": [2.065, 2.126, 2.134, 2.126, 2.066], "bader_charge_e": [2.6, 2.67, 2.67, 2.67, 2.6]}, "spacings_between_them_A": [2.66, 2.657, 2.657, 2.66], "their_changes_from_the_crystal's_percent": [1.8, 1.7, 1.7, 1.8], "each_face's_anions_and_any_foreign_ones_inside": {"top": ["2 O on 2 cations at 2.04 Å, -1.28 e", "1 O on 3 cations at 2.07 Å, -1.29 e", "1 O on 4 cations at 2.26 Å, -1.37 e"], "bottom": ["2 O on 2 cations at 2.04 Å, -1.27 e", "1 O on 3 cations at 2.07 Å, -1.29 e", "1 O on 4 cations at 2.26 Å, -1.37 e"]}, "cell_A": [[5.13, 0.0, 0.0], [0.0, 5.234, 0.0], [0.0, 0.0, 26.7]], "fractional_positions": {"O": "0.4771 0.7902 0.7369; 0.0187 0.3009 0.7261; 0.9638 0.7939 0.6742; 0.5552 0.2516 0.6609; 0.4960 0.7387 0.6397; 0.0963 0.1922 0.6236; 0.0245 0.6954 0.5757; 0.6396 0.2503 0.5578; 0.5623 0.7600 0.5420; 0.1775 0.3120 0.5235; 0.1035 0.8120 0.4765; 0.7187 0.2601 0.4580; 0.6414 0.7504 0.4422; 0.2564 0.1956 0.4243; 0.1849 0.6927 0.3763; 0.7849 0.2389 0.3603; 0.7259 0.7518 0.3390; 0.3171 0.2939 0.3259; 0.2624 0.8009 0.2738; 0.8038 0.2904 0.2631", "Zr": "0.7179 0.5471 0.7030; 0.2496 0.0368 0.6952; 0.7818 0.9601 0.6057; 0.3347 0.4580 0.5933; 0.8617 0.5468 0.5069; 0.4194 0.0468 0.4931; 0.9463 0.9582 0.4067; 0.4991 0.4602 0.3943; 0.0315 0.5371 0.3048; 0.5630 0.0472 0.2970"}}, "run_times": ["a crystal's r²SCAN+rVV10 relaxation in VASP, with steps from PET-MAD, 10 runs (12 to 24 atoms): 274 to 1,537 s each on 16 vCPUs (AMD EPYC, Intel Xeon).", "a search of the faces with the learned potential PET-MAD, 2 runs (30 atoms): 116 to 215 s each on 16 vCPUs (AMD EPYC, Intel Xeon).", "a film's r²SCAN+rVV10 relaxation in VASP, with steps from PET-MAD (30 atoms): 434 s on 16 vCPUs (AMD EPYC).", "relaxations with the learned potential PET-MAD (30 atoms): 20 s on 8 vCPUs (AMD EPYC).", "a film's single points in VASP, in r²SCAN+rVV10, r²SCAN, PBEsol and the LDA, with Bader's charges by critic2 (30 atoms): 527 s on 16 vCPUs (AMD EPYC).", "a film's one-shot HSE06 single point in VASP, after one in r²SCAN+rVV10 (30 atoms): 247 s on 16 vCPUs (AMD EPYC).", "a film's HSE06 single point in VASP, after one in r²SCAN+rVV10 (30 atoms): 1,496 s on 16 vCPUs (AMD EPYC).", "a crystal's single points in VASP, in r²SCAN+rVV10, r²SCAN, PBEsol and the LDA, with Bader's charges by critic2 (12 atoms): 157 s on 8 vCPUs (Intel Xeon).", "a crystal's one-shot HSE06 single point in VASP, after one in r²SCAN+rVV10, 2 runs (12 atoms): 108 to 197 s each on 8 vCPUs (AMD EPYC, Intel Xeon).", "a crystal's HSE06 single point in VASP, after one in r²SCAN+rVV10 (12 atoms): 645 s on 16 vCPUs (Intel Xeon).", "a crystal's single points in VASP, in r²SCAN+rVV10, r²SCAN, PBEsol and the LDA, with Bader's charges by critic2 (12 atoms): 179 s on 16 vCPUs (AMD EPYC).", "a crystal's HSE06 single point in VASP, after one in r²SCAN+rVV10 (12 atoms): 1,148 s on 32 vCPUs (AMD EPYC).", "a crystal's r²SCAN+rVV10 relaxation in VASP, with steps from PET-MAD, 2 runs (12 atoms): 330 to 446 s each on 8 vCPUs (Intel Xeon)."]}